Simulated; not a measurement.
{"formula": "NaSbTe2", "space_group": "R-3m", "property": "Bader charges", "method": {"name": "r²SCAN+rVV10, with Bader's analysis of the density", "program": "our DFT code", "known_error": "In our tests on over 100 crystals, our DFT code's and VASP's mean charges of an element differed by 0.01 e in the median, and by about 0.3 e at most, in perchlorates, where our DFT code's match a calculation with all the electrons."}, "notes": ["A Bader charge is not an oxidation state: in a salt it's usually smaller, and in an alloy it also counts how the atoms share the space.", "Our own script averages the atoms' charges, and gives any maximum of the density on a bond between two like atoms of a non-metal or metalloid to those atoms.", "The values leave out spin–orbit coupling.", "The remaining notes are on the crystal's structure and ground state.", "Without spin–orbit coupling, a narrow gap in r²SCAN+rVV10 of a compound of Sb, Te, Hg or Tl can be too wide as well as too narrow.", "With spin–orbit coupling a gap in r²SCAN+rVV10 is usually too narrow, so it needn't be nearer the real one than the gap without."], "values": {"mean_charges_e": {"Na": 0.84, "Sb": 0.73, "Te": -0.78}, "mean_basin_volumes_Å3": {"Na": 10.2, "Sb": 25.0, "Te": 44.4}}, "structure": {"cell": {"a": 4.373, "c": 22.466}, "sites": [["Na", "3a", 0, 0, 0], ["Sb", "3b", 0, 0, 0.5], ["Te", "6c", 0, 0, 0.2452]], "relaxed_in": "r²SCAN+rVV10", "starting_structure": "a calculated one from the Materials Project"}, "ground_state": {"method": "r²SCAN+rVV10", "program": "our DFT code", "energy_above_hull_meV_per_atom": 0, "magnetic_order": "none"}, "run_times": {"this_property": ["Our DFT code, r²SCAN+rVV10 single point with Bader charges (4 atoms, 338 k-points): 10 s on 4 vCPUs (Intel Xeon)."]}}